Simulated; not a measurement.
{"formula": "Li2HfTiPt2Ga2", "space_group": "P-4m2", "property": "spin–orbit splittings at the band edges", "method": {"name": "r²SCAN with spin–orbit coupling", "program": "dft", "known_error": "In our tests on 11 semiconductors with no atom heavier than tellurium, r²SCAN's split-off energies were typically 5% under the measured ones (in Carrier and Wei, arXiv:cond-mat/0403409), while its gaps are usually too narrow, and its spin splittings have had only one test against measurement (Sakano et al., arXiv:1205.3005)."}, "notes": ["The bands, and so the gap, were made self-consistent with spin–orbit coupling, with no atom moved.", "Coordinates of k are in the reciprocal axes of the conventional cell.", "The remaining notes are on the crystal's structure and ground state.", "In an intermetallic compound, boride, carbide or silicide of a transition metal, the gap in r²SCAN can be too wide as well as too narrow."], "structure": {"cell": {"a": 4.37, "c": 6.203}, "sites": [["Li", "2g", 0, 0.5, 0.2658], ["Hf", "1a", 0, 0, 0], ["Ti", "1c", 0.5, 0.5, 0.5], ["Pt", "2g", 0, 0.5, 0.7421], ["Ga", "1b", 0.5, 0.5, 0], ["Ga", "1d", 0, 0, 0.5]], "relaxed_in": "r²SCAN", "starting_structure": "a calculated one from the Open Quantum Materials Database"}, "values": {"r²SCAN_gap_without_the_coupling_eV": 1.38, "r²SCAN_gap_with_the_coupling_eV": 1.35, "valence_top_at": "near k = (0.31, 0, 0)", "conduction_bottom_at": "M", "valence_spin_splitting_meV": 64, "conduction_spin_splitting_meV": 0, "conduction_spin_splitting_coefficient_α_eV_Å": "under 0.05"}, "ground_state": {"method": "r²SCAN", "program": "dft", "energy_above_hull_meV_per_atom": 4, "magnetic_order": "none"}, "notes_on_the_results": {"notes": ["Without the coupling, neither edge is a threefold level that lies clear of the other bands, so no split-off energy is given.", "Spins at the valence edge: the band's two branches lie 64 meV apart. The edge is a valley away from the k-points at which time reversal makes them meet, so it has no linear coefficient. Of such points the band comes nearest to the edge at R, 28 meV lower, near which its branches part by 2αk, with α of 0.20 eV Å along [1 0 0], 0.14 along [0 1 0], and next to nothing at right angles to both.", "Spins at the conduction edge: the band's two branches lie within 1 meV of each other. Near M they have no splitting that is linear in k, or one with a coefficient under 0.05 eV Å. The fit gives about 0.028, which is too small to be resolved here."]}, "run_times": {"this_property": ["r²SCAN+SOC single point with band energies (8 atoms, 72 k-points, with a search for the band edges over many further k-points): 23 s on 16 vCPUs (Intel Xeon)."]}}